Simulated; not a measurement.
{"material": "amorphous Hf₇₃Ta₂₇ oxide", "family": "amorphous high-κ oxides", "design": {"base": "Hf", "second": "Ta", "second_percent": 27, "third": null, "third_percent": 0, "fourth": null, "fourth_percent": 0, "nitrogen": 0}, "nominal_atomic_percent": {"Hf": 23.29, "O": 68.1, "Ta": 8.61}, "method": "One cell of this glass, which learned potentials quenched from the melt and DFT then relaxed. One cell's values scatter about the glass's. Springs kept the hot anions from pairing. So fast a quench leaves more disorder than a real glass has, and the composition may really crystallise or unmix. VASP then calculated the cells in r²SCAN+rVV10 at one k-point, without spin. A cell counts as relaxed if no force is over 0.15 eV/Å. A learned potential proposes how the ions follow a strain or a field, and directions in which it slides are pinned. That can leave one cell's modulus a fifth too high. The moduli are Voigt's averages, an upper bound. Neighbours are counted within 1.32 times the cation's usual distance to its three nearest anions, and their means are over the cations. The mean bond length averages each kind of bond's median. The formation energy is from the elements' crystals and molecules, whose runs had their own cutoff and k-meshes, with no correction. The electrons' responses are plain r²SCAN's. The spectrum is of independent electrons on a finer mesh, with the empty bands raised by HSE06's shift. Tauc's line is fitted where α is 30,000 to 200,000 per cm, and no gap is given where it ends well below the cells' lowest transitions. The index is at 633 nm, from ε∞ in a finite field, with that spectrum's dispersion.", "check_against_measurements": {"summary": "Against measurements on dense films and bulk glasses of oxides and oxynitrides, this method's mean error, and its root-mean-square error in a change, were: density 1% low and 5% (45 cases); Young's modulus 18% low and 21% (29 cases); index 1% high and 3% (34 cases); dielectric constant κ 3% low and 37% (76 cases); Tauc gap 13% low and 23% (31 cases, and 1 with no value). Over amorphous materials of all sorts, they were 1% high and 2% for 50 bond lengths, and 1% high and 13% for 53 coordination numbers. No formation energy or thermal conductivity was compared.", "properties": {"density": {"bar": "met", "least_change_taken_as_resolved": "12%"}, "Young's modulus": {"bar": "missed, with an error in a change of 21% (23% among films), against a bar of 11% and 64% for predicting no change", "least_change_taken_as_resolved": "26%"}, "refractive index": {"bar": "missed, with an error in a change of 4.1% among films, against a bar of 3.5% and 19% for predicting no change", "least_change_taken_as_resolved": "7%"}, "dielectric constant κ": {"bar": "missed, with an error in a change of 37% (45% among films), against a bar of 15% and 90% for predicting no change", "least_change_taken_as_resolved": "57%"}, "Tauc gap": {"bar": "missed, with an error in a change of 23%, against a bar of 9% and 39% for predicting no change", "least_change_taken_as_resolved": "26%"}, "mean bond length": {"bar": "missed, with an error in a change of 2.7% among films, against a bar of 2% and 22% for predicting no change", "least_change_taken_as_resolved": "4%"}, "mean coordination number": {"bar": "missed, with an error in a change of 13% (15% among films), against a bar of 10% and 69% for predicting no change", "least_change_taken_as_resolved": "17%"}}}, "atoms_in_the_cell": {"Hf": 23, "O": 66, "Ta": 8}, "density_g_per_cm3": 9.058, "youngs_modulus_gpa": 129.062, "mean_coordination": 6.355, "mean_bond_length_angstrom": 2.081, "formation_energy_ev_per_atom": -3.527, "bulk_modulus_gpa": 94.936, "shear_modulus_gpa": 50.675, "failures": [], "structure_from_the_learned_potential": {"cubic_cell_side_angstrom": 10.71, "positions_angstrom": {"Hf": [[7.731, 0.269, 1.904], [2.442, 6.899, 0.947], [1.26, 5.613, 3.773], [10.689, 9.895, 1.435], [8.005, 4.368, 10.063], [5.864, 6.274, 1.648], [0.666, 3.091, 1.132], [1.618, 0.97, 3.594], [2.694, 3.431, 5.827], [10.453, 7.739, 6.586], [7.891, 6.417, 4.294], [0.635, 0.393, 6.597], [6.777, 3.365, 2.804], [1.824, 9.286, 9.222], [3.875, 10.449, 0.976], [4.293, 0.442, 7.822], [5.276, 4.282, 8.024], [9.719, 3.288, 4.319], [8.009, 8.443, 9.987], [7.916, 2.129, 7.22], [4.648, 5.853, 4.679], [6.234, 1.428, 10.113], [4.664, 7.606, 9.598]], "O": [[8.36, 6.946, 2.395], [9.377, 0.95, 0.842], [9.668, 4.218, 0.778], [9.258, 10.183, 3.171], [6.384, 7.535, 0.085], [9.931, 9.694, 5.769], [9.709, 0.872, 7.733], [7.75, 0.775, 5.809], [7.133, 4.813, 1.186], [6.316, 6.198, 5.905], [6.619, 10.473, 3.602], [6.014, 7.02, 3.512], [2.964, 4.698, 4.197], [1.322, 9.68, 2.985], [4.174, 1.044, 10.009], [2.43, 3.039, 0.179], [4.568, 6.064, 8.471], [6.386, 8.215, 8.384], [8.499, 2.151, 3.237], [0.369, 2.026, 9.849], [0.803, 3.242, 3.166], [8.589, 9.248, 1.018], [8.902, 7.96, 8.098], [0.84, 4.454, 5.514], [0.531, 6.19, 7.485], [9.568, 4.372, 8.76], [4.176, 5.993, 0.562], [3.883, 9.345, 8.723], [1.716, 4.239, 8.655], [0.278, 7.714, 1.278], [8.927, 6.369, 6.084], [8.181, 2.317, 9.383], [1.138, 5.337, 1.568], [2.335, 7.437, 9.721], [2.011, 10.201, 5.315], [9.955, 5.38, 3.441], [0.846, 7.381, 4.86], [2.145, 0.532, 8.254], [3.767, 2.604, 7.839], [3.935, 8.464, 0.828], [3.092, 1.806, 4.85], [4.049, 9.459, 3.548], [5.659, 2.191, 3.965], [7.792, 10.525, 9.62], [0.121, 1.432, 4.89], [6.668, 3.521, 6.882], [2.571, 7.106, 2.963], [7.642, 8.374, 5.337], [3.58, 0.94, 2.568], [5.26, 4.746, 2.968], [9.392, 3.304, 6.339], [10.457, 9.789, 9.913], [7.195, 5.56, 8.529], [1.19, 2.488, 7.132], [0.886, 9.134, 7.491], [4.759, 0.053, 5.94], [4.269, 4.555, 6.236], [3.586, 7.424, 5.362], [5.931, 10.562, 0.83], [7.799, 4.421, 4.195], [1.939, 10.095, 0.343], [6.939, 2.089, 1.209], [6.13, 1.091, 8.094], [5.997, 3.483, 9.756], [8.904, 6.51, 10.502], [0.814, 1.152, 1.793]], "Ta": [[2.173, 2.456, 9.119], [8.315, 10.031, 4.828], [9.512, 0.744, 9.648], [9.801, 6.174, 1.426], [4.847, 0.542, 4.141], [0.143, 4.367, 7.469], [7.365, 6.97, 7.302], [2.555, 8.608, 4.32]]}}, "structure_relaxed_by_dft": {"cubic_cell_side_angstrom": 10.661, "positions_angstrom": {"Hf": [[7.688, 0.247, 1.864], [2.486, 6.791, 0.93], [1.259, 5.526, 3.723], [10.64, 9.853, 1.434], [7.951, 4.355, 10.007], [5.923, 6.321, 1.666], [0.637, 3.075, 1.121], [1.63, 0.955, 3.61], [2.667, 3.409, 5.857], [10.41, 7.687, 6.536], [7.842, 6.356, 4.269], [0.607, 0.375, 6.592], [6.772, 3.352, 2.753], [1.818, 9.234, 9.186], [3.801, 10.367, 1.083], [4.26, 0.416, 7.72], [5.266, 4.289, 7.944], [9.663, 3.233, 4.339], [8.012, 8.426, 9.914], [7.844, 2.103, 7.189], [4.594, 5.852, 4.648], [6.116, 1.436, 10.073], [4.662, 7.595, 9.556]], "O": [[8.14, 6.84, 2.3], [9.374, 0.954, 0.876], [9.588, 4.217, 0.821], [9.227, 10.121, 3.154], [6.369, 7.582, 0.09], [9.89, 9.624, 5.722], [9.623, 0.818, 7.702], [7.731, 0.781, 5.749], [7.054, 4.763, 1.135], [6.301, 6.087, 5.846], [6.6, 10.388, 3.568], [5.946, 7.064, 3.536], [2.959, 4.621, 4.182], [1.326, 9.634, 2.971], [4.054, 1.08, 9.959], [2.407, 3.088, 0.195], [4.618, 6.096, 8.378], [6.393, 8.219, 8.346], [8.462, 2.104, 3.215], [0.382, 2.022, 9.808], [0.74, 3.317, 3.162], [8.573, 9.183, 1.032], [8.871, 7.913, 8.038], [0.807, 4.421, 5.488], [0.565, 6.177, 7.47], [9.608, 4.361, 8.817], [4.239, 5.97, 0.534], [3.869, 9.307, 8.679], [1.835, 4.208, 8.529], [0.28, 7.674, 1.295], [8.895, 6.32, 6.049], [8.138, 2.326, 9.318], [1.125, 5.29, 1.539], [2.347, 7.388, 9.68], [2.006, 10.135, 5.302], [9.879, 5.519, 3.422], [0.914, 7.353, 4.829], [2.13, 0.502, 8.207], [3.773, 2.554, 7.744], [3.893, 8.404, 0.835], [3.098, 1.762, 4.918], [3.996, 9.475, 3.365], [5.652, 2.172, 3.908], [7.715, 10.52, 9.698], [0.116, 1.438, 4.885], [6.58, 3.452, 6.767], [2.64, 7.001, 2.965], [7.59, 8.305, 5.358], [3.524, 1.048, 2.582], [5.303, 4.767, 2.993], [9.338, 3.293, 6.369], [10.37, 9.735, 9.858], [7.183, 5.498, 8.443], [1.157, 2.44, 7.137], [0.858, 9.077, 7.475], [4.789, 10.617, 5.877], [4.171, 4.615, 6.248], [3.644, 7.5, 5.374], [5.81, 10.555, 0.881], [7.818, 4.362, 4.17], [1.891, 10.058, 0.349], [6.954, 2.081, 1.156], [6.097, 1.029, 8.067], [5.932, 3.463, 9.681], [8.84, 6.488, 10.436], [0.827, 1.174, 1.825]], "Ta": [[2.226, 2.415, 9.097], [8.258, 9.963, 4.789], [9.458, 0.78, 9.624], [9.733, 6.157, 1.423], [4.823, 0.538, 4.102], [0.163, 4.347, 7.46], [7.309, 6.957, 7.233], [2.54, 8.549, 4.293]]}}, "run_times": ["melt and quench on the learned potential PET-MAD-S 1.6 (with VASP's single points, to correct its pressure), 5 runs (97 atoms): 5,917 to 6,650 s each on 4 vCPUs (AMD EPYC).", "r²SCAN+rVV10 relaxation in VASP, 6 runs (97 to 104 atoms): 406 to 1,076 s each on 16 vCPUs (AMD EPYC).", "r²SCAN response to a field in VASP, 4 runs (97 to 104 atoms): 1,819 to 2,866 s each on 16 vCPUs (AMD EPYC).", "r²SCAN+rVV10 force constants in VASP, 4 runs (97 to 104 atoms): 488 to 870 s each on 16 vCPUs (AMD EPYC, Intel Xeon).", "r²SCAN+rVV10 elastic constants in VASP, 6 runs (97 to 104 atoms): 968 to 1,805 s each on 16 vCPUs (AMD EPYC).", "HSE06 levels in VASP, 4 runs (97 to 104 atoms): 205 to 533 s each on 16 vCPUs (AMD EPYC).", "r²SCAN optical spectrum in VASP, 4 runs (97 to 104 atoms): 461 to 1,309 s each on 16 vCPUs (AMD EPYC, Intel Xeon).", "melt and quench on the learned potential PET-MAD-S 1.6 (104 atoms): 5,096 s on 4 vCPUs (Intel Xeon)."]}